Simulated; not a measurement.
{"formula": "PbHfO3", "space_group": "Pbam", "property": "lattice thermal conductivity", "of": {"temperature_K": 300}, "method": {"name": "the phonons' Boltzmann equation with three-phonon, four-phonon and isotope scattering, and wave-like tunnelling between branches, on forces from r²SCAN", "program": "The DFT code, phono3py 4.13 and FourPhonon 1.3, with our own scripts for the force constants", "known_error": "In our test of r²SCAN near 300 K on 7 crystals with such strongly damped phonons, it was typically a factor of 1.4 from the measured value, and mostly too low."}, "notes": ["The conductivity is a mean over directions, for the perfect lattice as it is at 0 K, whether or not that survives to this temperature.", "The force constants were fitted to the forces in 36 randomly displaced supercells, with Born charges found by perturbation theory with r²SCAN.", "The strongest bonds set the cubic forces' share, which says little of a loosely held atom.", "The carriers' medians are weighted by the heat that each mode carries, and that of the free path needn't be the product of the other two. These medians follow whichever modes still carry the heat, so more scattering can raise them.", "Branches are counted from the lowest at each wavevector.", "The phonons' mesh has 105 wavevectors, and a listed mode's share of the heat is that of all its equivalent wavevectors together. The modes nearest Γ also stand for the longer waves that the mesh misses, so their shares, and those of the lowest frequencies, depend on the mesh. The four-phonon rates are sampled at random, so the lifetime and share of a mode that is scattered mostly that way can be far off.", "Tunnelling between branches is in the conductivity, and is left out of the shares of the heat and of the medians.", "An element's sites are numbered in the order in which the structure lists them.", "Wavevectors q are in the reciprocal axes of the conventional cell.", "The vibrations are calculated without spin–orbit coupling, which can shift them with such heavy atoms.", "The remaining notes are on the crystal's structure and ground state.", "The gap in r²SCAN is typically 20 to 30% too narrow, by our tests.", "With spin–orbit coupling a gap in r²SCAN is usually too narrow, so it needn't be nearer the real one than the gap without."], "caution": "Some of these results are doubtful; see the notes after them.", "structure": {"cell": {"a": 5.87, "b": 11.733, "c": 8.186}, "sites": [["Pb", "4g", 0.2061, 0.1301, 0], ["Pb", "4h", 0.1999, 0.1243, 0.5], ["Hf", "8i", 0.2413, 0.3761, 0.2504], ["O", "4e", 0, 0, 0.2928], ["O", "4f", 0, 0.5, 0.2685], ["O", "4g", 0.2039, 0.9018, 0], ["O", "4h", 0.2273, 0.8465, 0.5], ["O", "8i", 0.0285, 0.2394, 0.2221]], "relaxed_in": "r²SCAN", "starting_structure": "a measured one from the Crystallography Open Database"}, "values": {"conductivity_W_per_m_K": 1.2, "conductivity_by_axis_W_per_m_K": {"a": 1.0, "b": 1.2, "c": 1.2}, "isotopically_pure_conductivity_W_per_m_K": 1.2, "conductivity_in_100_nm_grains_W_per_m_K": 1.1, "conductivity_by_axis_within_one_100_nm_grain_W_per_m_K": {"a": 1.0, "b": 1.2, "c": 1.2}, "frequency_below_which_heat_is_carried_in_100_nm_grains_cm-1": {"50%": 117, "90%": 330}, "percent_of_heat_by_the_lowest_three_branches_in_100_nm_grains": 23, "lattice_thermal_diffusivity_mm2_per_s": 0.48, "isochoric_heat_capacity_MJ_per_m3_K": 2.47, "heat_carriers": {"median_free_path_nm": 1.1, "median_speed_km_per_s": 1.7, "median_lifetime_ps": 0.88, "percent_of_heat_capacity_that_carries_half_the_heat": 5.0}, "frequency_below_which_heat_is_carried_cm-1": {"50%": 110, "90%": 318}, "percent_of_heat_by_frequency_cm-1": {"0 to 50": 34, "50 to 100": 13, "100 to 150": 21, "150 to 200": 10, "200 to 250": 7, "250 to 300": 4, "300 to 350": 3, "350 to 400": 2, "400 to 450": 2, "over 450": 5}, "percent_of_heat_by_branch": {"1": 11, "2": 15, "3": 1, "4": 0, "5": 6, "6": 1, "7 to 120": 67}, "modes_that_carry_the_most_heat": [{"branch": 5, "at": "q = (0, 0, 1/5)", "equivalent_wavevectors": 2, "frequency_cm-1": 40, "speed_km_per_s": 4.2, "lifetime_ps": 6.2, "percent_of_heat": 5.1}, {"branch": 2, "at": "q = (0, 0, 1/5)", "equivalent_wavevectors": 2, "frequency_cm-1": 21, "speed_km_per_s": 2.2, "lifetime_ps": 17, "percent_of_heat": 4.0}, {"branch": 1, "at": "q = (0, 0, 1/5)", "equivalent_wavevectors": 2, "frequency_cm-1": 20, "speed_km_per_s": 2.2, "lifetime_ps": 16, "percent_of_heat": 3.6}, {"branch": 2, "at": "q = (0, 1/3, 0)", "equivalent_wavevectors": 2, "frequency_cm-1": 26, "speed_km_per_s": 2.4, "lifetime_ps": 9.2, "percent_of_heat": 3.2}, {"branch": 1, "at": "q = (1/7, 0, 0)", "equivalent_wavevectors": 2, "frequency_cm-1": 19, "speed_km_per_s": 2.0, "lifetime_ps": 15, "percent_of_heat": 2.9}, {"branch": 2, "at": "q = (0, 1/3, 1/5)", "equivalent_wavevectors": 4, "frequency_cm-1": 31, "speed_km_per_s": 1.8, "lifetime_ps": 6.4, "percent_of_heat": 2.0}, {"branch": 2, "at": "q = (1/7, 1/3, 0)", "equivalent_wavevectors": 4, "frequency_cm-1": 29, "speed_km_per_s": 1.8, "lifetime_ps": 6.3, "percent_of_heat": 1.8}, {"branch": 1, "at": "q = (0, 1/3, 0)", "equivalent_wavevectors": 2, "frequency_cm-1": 24, "speed_km_per_s": 2.0, "lifetime_ps": 6.0, "percent_of_heat": 1.5}], "heat_capacity_weighted_anharmonic_linewidth_percent_of_frequency": 7.8, "cubic_forces_at_classical_thermal_displacements_percent_of_harmonic": 14, "four_phonon_percent_of_heat_carrying_phonons_scattering": 23, "tunnelling_percent_of_conductivity": 57}, "ground_state": {"method": "r²SCAN", "program": "dft", "energy_above_hull_meV_per_atom": 19, "magnetic_order": "none"}, "notes_on_the_results": {"notes": ["The conductivity would be 18% higher without four-phonon scattering, and unchanged in the relaxation-time approximation.", "Our own correction for the longest sound waves, which phono3py's mesh samples poorly, gives 5% of the conductivity.", "The grains' walls are taken to scatter every phonon. The conductivity in grains includes 0.67 W/(m K) of tunnelling, which was calculated again with the walls' scattering added to the modes' widths. The values by axis within one grain include tunnelling.", "Tunnelling isn't calculated again for the mean values without four-phonon scattering and with one isotope of each element, but is held at 0.67 W/(m K).", "By the fitted force constants, the lowest optical mode at Γ is 32 cm⁻¹, moving the atoms mostly along c, with 86% of its kinetic energy on Pb (77% on Pb2); and the lowest mode of the waves that double the cell, at q = (0, 0, 1/2), is 31 cm⁻¹, moving the atoms mostly along c, with 82% of its kinetic energy on Pb (76% on Pb2) and 14% on O. Under 40 cm⁻¹ the fit can be off by tens of cm⁻¹, and can hide a weak instability. A mode can be low because its atoms are heavy, so these shares needn't show which atom is held most loosely. But a separate calculation by frozen waves gave 11 cm⁻¹ for the lowest mode of the waves that double the cell. So at least one of the two calculations is off there, and the conductivity may be too.", "At 300 K its phonons are strongly damped. Heat then also shifts their frequencies, which is left out, and can change the value by a third or more.", "In its harmonic spectrum, by frozen waves, a mode at Γ or on the zone's boundary is too soft, beside the calculation's noise, to be sure of its frequency or that it's real.", "The remaining notes are on the crystal's structure and ground state.", "The ground state's band edges weren't searched for again with spin–orbit coupling, so its gap with that may be too wide."]}, "run_times": {"this_property": ["Drawing of randomly displaced supercells: 2 s on 4 vCPUs (AMD EPYC).", "r²SCAN single point, 40 runs: from 9 s (120 atoms, 2 k-points) to 2.9 min (200 atoms, 6 k-points) on 16 vCPUs, summing to 29 min.", "r²SCAN DFPT permittivity and Born charges with their ground state (40 atoms, 16 k-points, further k-points of its own for the field's response): 38 s on 16 vCPUs (AMD EPYC).", "phono3py and FourPhonon, phonon Boltzmann transport with three-phonon scattering and randomly sampled four-phonon processes, after a fit of force constants to given forces (40 atoms, 105 three-phonon q-points): 6.5 min on 16 vCPUs (AMD EPYC).", "Together these used 9.5 vCPU-hours."]}}